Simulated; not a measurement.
{"material": "amorphous SiO₂/largely crystalline HfO₂ with an oxide layer of 50% Ga and 50% In, at 10.9×10¹⁴ cations/cm²", "family": "thinner and thicker dipole layers between amorphous silica and largely crystalline hafnia", "design": {"dopant": "In", "codopant": "Ga", "share": 50, "cations": 12}, "added_cations_1e14_per_cm2": {"Ga": 5.44, "In": 5.44}, "method": "Learned potentials made this structure. NEP89 quenched the two films, and PET-MAD relaxed them, and then, with every mass set to 25 u, melted the middle of the stack at 5000 K, held it at 3200 K for 4.5 ps, cooled it to 1400 K in 9 ps and then to 100 K, and relaxed it. r²SCAN at 500 eV (PAW, Γ point, dipole correction) then relaxed it for up to 12 steps, towards 0.12 eV/Å. Atoms tagged 0 stayed where the potentials put them, and those tagged 2 moved as one body. The undoped stacks' and crystalline oxides' values were calculated beforehand in the DFT code, with the same PAW files. A threshold shift is the vacuum step of a blank, which is the same stack with a layer of HfO₂, less this stack's. The blank's layer has as many cations as this one. What HSE06 adds to the blank is taken from a blank with eight. No cell was tested for whether bonds still join the silica to the hafnia.", "check_against_measurements": "At this dose the method failed its check. With La, Al and Y, mean shifts from the blank were 0.37 V off, where predicting no shift gives 0.29, though the three came out in the measured order. From the stack with no layer, which wasn't the check's zero, they were 0.20 V off. The measured values were interpolated or scaled from other doses, and the other elements and quantities are unchecked at this one. No measured shift was compared for Ga. No measured shift was compared for In.", "limits": "There is no silicon channel, gate metal or fixed charge, and the layer was put at the interface by hand. The potentials have no explicit long-range electrostatics. PET-MAD's energies favour large dipoles more than r²SCAN's do, so it probably exaggerates differences between layers. The slab's free faces can set its gap. The melt's height is fixed by an assumed volume for each oxide, which the added thickness mostly repeats.", "note": "This is one small glass. Its step scatters from glass to glass by 0.6 to 1.2 V, depending on the layer, so only the mean of many is a prediction. A state's shares are as the DFT code divides it among the atoms, and another division would give other shares.", "zero_of_the_shifts": "The blank only adds HfO₂ to HfO₂, which should shift nothing, yet its vacuum step lies 0.41 ± 0.05 V from that of the stack with no layer, for an unknown cause. So the zero of these shifts is unsure by about that much, and those from the blank were mostly more negative than the measured ones. This layer's mean shift is negative from the blank and positive from the stack with no layer, so the calculation doesn't show which way it moves a threshold.", "threshold_shift_of_all_cells_V": {"mean": -0.045, "standard_error": 0.074, "cells": 126, "mean_from_the_stack_with_no_layer": 0.359}, "r2SCAN": {"vacuum_step_hafnia_less_silica_eV": -1.237, "slab_gap_eV": 2.663, "highest_filled_state_shares": {"O": 0.96, "Si": 0.0, "Hf": 0.04, "In": 0.0, "Ga": 0.0}, "lowest_empty_state_shares": {"O": 0.58, "Si": 0.03, "Hf": 0.04, "In": 0.26, "Ga": 0.1}, "threshold_shift_V": -0.74, "largest_force_left_eV_per_angstrom": 0.07, "dopants": {"Ga": {"effective_coordination_number": 3.92, "oxygen_bond_angstrom": 1.855, "share_of_its_oxygens_on_Si": 0.45, "share_of_its_oxygens_on_Hf": 0.25}, "In": {"effective_coordination_number": 4.63, "oxygen_bond_angstrom": 2.13, "share_of_its_oxygens_on_Si": 0.23, "share_of_its_oxygens_on_Hf": 0.5}}, "Si_O_Si_bridges": 41, "oxygens_on_one_Si": 14, "O_O_bonds": 0}, "structure_from_the_learned_potentials": {"cell_angstrom": [10.5, 10.5, 30.0], "elements": "O O Si O Si O O O O O Si Si O O O O O O O Si O O Si O O O O O Si O O O O Si O Si O Si O O Si O O O Si O O O Si O Si Si Si Si Si O O O O O O O O O Si Si Si Si O Si O Si Hf O O O Hf Hf O O O O O O Hf Hf O O O O O O O O O O O O O O O Hf Hf O O Hf Hf O O Hf Hf O O O Hf O O Hf Hf Hf O Hf O O O O O Hf O O Hf Hf O Hf O O O O Hf Hf O O Hf Hf In In O O O Ga In Ga O O O O Ga O O O O O O O Ga Ga Ga In In O O In O O", "tags": "000100110111100000111011001101010000010101100100101111111100111110000000112212212121222121111221222222112111122221221122112121122211211112121112111111111111111111111111111111", "positions_angstrom": [[3.497, 2.172, 6.274], [4.709, 10.22, 8.601], [0.591, 2.062, 8.635], [7.446, 2.559, 9.313], [2.102, 1.363, 6.284], [1.678, 7.81, 5.176], [0.939, 2.29, 10.165], [5.147, 5.076, 13.148], [9.574, 1.588, 8.292], [8.646, 0.298, 10.418], [6.989, 4.025, 9.731], [9.37, 5.21, 11.544], [5.737, 4.158, 10.751], [1.025, 2.388, 5.618], [9.637, 4.157, 6.367], [4.038, 8.484, 5.828], [7.383, 0.137, 8.243], [5.687, 0.768, 6.434], [6.674, 9.368, 12.061], [5.28, 5.465, 11.598], [9.844, 6.458, 10.611], [10.448, 8.305, 8.909], [4.601, 1.0, 9.588], [8.23, 4.547, 10.627], [1.365, 6.654, 7.556], [8.922, 6.267, 7.987], [7.866, 7.992, 9.89], [2.397, 7.894, 9.828], [2.509, 8.99, 5.934], [9.308, 9.613, 12.935], [2.26, 10.498, 5.408], [3.315, 0.895, 10.513], [4.19, 7.248, 8.204], [8.236, 1.189, 9.111], [9.948, 6.637, 5.641], [6.011, 10.142, 7.575], [7.526, 5.428, 5.947], [3.946, 7.412, 9.785], [5.747, 3.474, 6.348], [1.958, 5.115, 16.32], [4.978, 2.168, 6.888], [8.787, 5.671, 13.051], [0.1, 4.2, 11.854], [4.911, 2.234, 8.531], [9.001, 5.64, 6.495], [10.02, 1.631, 12.093], [5.216, 6.1, 6.308], [1.629, 1.094, 7.832], [0.683, 2.677, 11.713], [0.963, 3.523, 7.995], [6.205, 0.48, 12.098], [9.244, 7.245, 9.298], [7.99, 1.661, 14.224], [0.665, 5.798, 16.981], [6.616, 8.126, 10.945], [4.045, 6.113, 10.763], [5.152, 8.374, 10.303], [2.026, 2.446, 12.579], [6.573, 4.87, 8.401], [2.074, 9.091, 7.486], [4.864, 0.875, 13.033], [5.88, 0.932, 10.606], [9.508, 2.073, 14.412], [7.16, 5.388, 16.088], [9.692, 0.126, 11.642], [6.244, 4.941, 6.794], [4.938, 7.596, 6.836], [1.471, 7.997, 8.482], [6.199, 8.6, 7.108], [1.042, 6.544, 5.957], [1.518, 5.007, 5.674], [0.704, 3.779, 6.393], [10.003, 9.615, 20.512], [8.428, 9.28, 17.64], [6.374, 6.506, 23.009], [9.874, 3.983, 22.819], [6.543, 3.778, 20.822], [8.123, 5.39, 23.301], [8.119, 9.27, 24.755], [0.989, 5.169, 21.073], [6.373, 3.981, 22.817], [7.986, 2.483, 20.983], [2.873, 6.505, 23.011], [9.123, 8.08, 15.418], [4.623, 5.391, 23.301], [1.122, 0.143, 23.287], [8.126, 6.831, 24.821], [4.648, 5.207, 21.114], [9.872, 1.262, 23.001], [3.711, 1.079, 18.478], [0.494, 9.078, 18.693], [1.767, 2.036, 16.019], [0.712, 6.021, 18.579], [4.62, 9.27, 24.759], [4.623, 6.83, 24.824], [9.524, 7.746, 20.464], [6.37, 9.234, 22.806], [4.621, 4.017, 24.77], [9.873, 6.508, 22.999], [4.621, 1.575, 24.816], [9.873, 9.237, 22.804], [6.374, 7.98, 24.392], [4.559, 9.704, 17.789], [4.658, 0.124, 21.212], [2.873, 9.231, 22.805], [5.158, 6.422, 19.37], [9.591, 5.899, 19.991], [8.136, 10.211, 21.146], [3.135, 3.843, 18.532], [1.122, 5.391, 23.3], [9.873, 7.978, 24.386], [1.124, 4.017, 24.772], [1.122, 1.574, 24.818], [5.476, 7.777, 17.771], [2.873, 7.98, 24.392], [2.872, 1.258, 23.0], [6.093, 4.65, 18.913], [4.897, 2.751, 18.366], [9.873, 2.724, 24.399], [6.372, 2.723, 24.397], [2.926, 8.813, 16.863], [8.165, 4.198, 17.421], [8.121, 4.016, 24.774], [8.385, 6.099, 18.313], [2.871, 3.981, 22.816], [8.001, 5.251, 21.144], [4.757, 2.698, 20.384], [4.621, 0.142, 23.285], [1.118, 6.83, 24.821], [6.372, 1.258, 23.003], [9.939, 2.638, 20.623], [2.957, 0.758, 20.365], [8.122, 1.575, 24.82], [2.061, 7.888, 18.416], [1.225, 10.459, 21.143], [3.28, 9.273, 19.37], [6.076, 7.712, 20.453], [1.121, 9.269, 24.758], [2.745, 4.355, 20.509], [8.122, 0.144, 23.286], [6.87, 2.535, 17.914], [6.228, 10.408, 18.816], [6.316, 9.588, 20.705], [2.872, 2.724, 24.395], [7.386, 7.458, 16.842], [6.784, 5.809, 14.101], [0.781, 7.398, 16.572], [1.739, 2.514, 20.529], [9.218, 2.353, 17.07], [10.45, 1.71, 15.908], [8.1, 0.822, 18.104], [2.634, 3.507, 16.701], [4.398, 3.108, 16.344], [3.181, 6.442, 19.349], [7.526, 0.267, 15.01], [0.584, 9.884, 11.233], [3.018, 0.943, 12.291], [4.47, 0.178, 15.971], [6.987, 2.829, 14.762], [2.289, 10.139, 13.454], [9.726, 0.985, 19.527], [7.454, 1.316, 12.691], [6.476, 6.661, 11.673], [9.878, 5.138, 16.211], [10.105, 8.934, 16.913], [8.012, 9.126, 14.255], [0.953, 8.975, 12.748], [5.265, 1.791, 14.997], [2.392, 10.402, 15.547], [6.725, 7.838, 14.683], [9.489, 3.889, 19.192], [10.146, 6.496, 14.472], [1.069, 7.34, 13.366], [0.333, 10.352, 15.98]]}, "structure_after_r2SCAN": {"cell_angstrom": [10.5, 10.5, 30.0], "elements": "O O Si O Si O O O O O Si Si O O O O O O O Si O O Si O O O O O Si O O O O Si O Si O Si O O Si O O O Si O O O Si O Si Si Si Si Si O O O O O O O O O Si Si Si Si O Si O Si Hf O O O Hf Hf O O O O O O Hf Hf O O O O O O O O O O O O O O O Hf Hf O O Hf Hf O O Hf Hf O O O Hf O O Hf Hf Hf O Hf O O O O O Hf O O Hf Hf O Hf O O O O Hf Hf O O Hf Hf In In O O O Ga In Ga O O O O Ga O O O O O O O Ga Ga Ga In In O O In O O", "tags": "000100110111100000111011001101010000010101100100101111111100111110000000112212212121222121111221222222112111122221221122112121122211211112121112111111111111111111111111111111", "positions_angstrom": [[3.497, 2.172, 6.274], [4.709, 10.22, 8.601], [0.591, 2.062, 8.635], [7.451, 2.56, 9.319], [2.102, 1.363, 6.284], [1.678, 7.81, 5.176], [0.961, 2.304, 10.154], [5.149, 5.1, 13.148], [9.574, 1.588, 8.292], [8.655, 0.287, 10.401], [6.995, 4.027, 9.73], [9.384, 5.218, 11.516], [5.757, 4.156, 10.764], [1.025, 2.388, 5.618], [9.637, 4.157, 6.367], [4.038, 8.484, 5.828], [7.383, 0.137, 8.243], [5.687, 0.768, 6.434], [6.692, 9.382, 12.033], [5.281, 5.469, 11.595], [9.868, 6.455, 10.581], [10.448, 8.305, 8.909], [4.612, 1.004, 9.575], [8.244, 4.558, 10.602], [1.365, 6.654, 7.556], [8.922, 6.267, 7.987], [7.867, 7.981, 9.882], [2.396, 7.886, 9.828], [2.509, 8.99, 5.934], [9.366, 9.602, 12.859], [2.26, 10.498, 5.408], [3.318, 0.918, 10.48], [4.19, 7.248, 8.204], [8.236, 1.189, 9.111], [9.948, 6.637, 5.641], [6.011, 10.142, 7.575], [7.526, 5.428, 5.947], [3.943, 7.406, 9.782], [5.747, 3.474, 6.348], [2.087, 5.199, 16.134], [4.978, 2.168, 6.888], [8.802, 5.708, 13.0], [0.101, 4.197, 11.838], [4.911, 2.234, 8.531], [9.001, 5.64, 6.495], [10.052, 1.61, 12.048], [5.216, 6.1, 6.308], [1.629, 1.094, 7.832], [0.698, 2.684, 11.699], [0.963, 3.523, 7.995], [6.237, 0.49, 12.061], [9.248, 7.246, 9.287], [8.074, 1.729, 14.17], [0.806, 5.869, 16.83], [6.615, 8.133, 10.931], [4.052, 6.098, 10.742], [5.143, 8.373, 10.307], [2.044, 2.464, 12.562], [6.573, 4.87, 8.401], [2.074, 9.091, 7.486], [4.887, 0.909, 12.963], [5.903, 0.928, 10.57], [9.583, 2.208, 14.303], [7.284, 5.466, 16.004], [9.744, 0.109, 11.581], [6.244, 4.941, 6.794], [4.938, 7.596, 6.836], [1.471, 7.997, 8.482], [6.199, 8.6, 7.108], [1.042, 6.544, 5.957], [1.518, 5.007, 5.674], [0.704, 3.779, 6.393], [10.164, 9.686, 20.319], [8.602, 9.32, 17.573], [6.545, 6.543, 22.812], [10.045, 4.02, 22.622], [6.712, 3.818, 20.635], [8.295, 5.428, 23.104], [8.291, 9.307, 24.558], [1.157, 5.227, 20.901], [6.545, 4.019, 22.62], [8.146, 2.525, 20.814], [3.045, 6.543, 22.814], [9.235, 8.137, 15.321], [4.794, 5.429, 23.104], [1.293, 0.18, 23.09], [8.298, 6.868, 24.624], [4.837, 5.268, 20.929], [10.044, 1.3, 22.804], [3.854, 1.146, 18.308], [0.674, 9.157, 18.52], [1.881, 2.113, 15.881], [0.874, 6.075, 18.425], [4.792, 9.308, 24.562], [4.795, 6.868, 24.627], [9.693, 7.817, 20.258], [6.542, 9.271, 22.608], [4.793, 4.054, 24.573], [10.045, 6.546, 22.802], [4.793, 1.612, 24.619], [10.045, 9.274, 22.606], [6.546, 8.018, 24.195], [4.698, 9.762, 17.622], [4.835, 0.183, 21.015], [3.045, 9.269, 22.608], [5.315, 6.473, 19.21], [9.772, 5.96, 19.864], [8.296, 10.269, 20.945], [3.266, 3.937, 18.357], [1.294, 5.428, 23.103], [10.045, 8.016, 24.189], [1.295, 4.054, 24.575], [1.294, 1.612, 24.621], [5.595, 7.826, 17.611], [3.045, 8.017, 24.195], [3.044, 1.295, 22.803], [6.269, 4.709, 18.725], [5.013, 2.82, 18.196], [10.045, 2.762, 24.202], [6.544, 2.761, 24.2], [3.073, 8.845, 16.691], [8.285, 4.259, 17.322], [8.293, 4.054, 24.576], [8.55, 6.171, 18.194], [3.043, 4.019, 22.619], [8.157, 5.29, 20.962], [4.849, 2.788, 20.21], [4.793, 0.179, 23.088], [1.29, 6.867, 24.624], [6.544, 1.296, 22.806], [10.104, 2.69, 20.458], [3.122, 0.825, 20.204], [8.294, 1.612, 24.623], [2.218, 7.943, 18.258], [1.387, 10.519, 20.955], [3.425, 9.34, 19.196], [6.261, 7.763, 20.258], [1.293, 9.307, 24.561], [2.916, 4.411, 20.342], [8.294, 0.182, 23.089], [6.993, 2.571, 17.824], [6.369, 10.433, 18.627], [6.483, 9.635, 20.523], [3.044, 2.761, 24.198], [7.54, 7.52, 16.773], [6.806, 5.872, 14.054], [0.911, 7.461, 16.411], [1.89, 2.58, 20.339], [9.325, 2.431, 16.929], [10.562, 1.799, 15.768], [8.239, 0.869, 17.937], [2.74, 3.594, 16.547], [4.507, 3.22, 16.189], [3.344, 6.516, 19.2], [7.707, 0.335, 15.001], [0.637, 9.892, 11.148], [3.032, 0.964, 12.245], [4.579, 0.262, 15.823], [7.066, 2.898, 14.681], [2.343, 10.131, 13.369], [9.886, 1.054, 19.341], [7.473, 1.326, 12.669], [6.474, 6.67, 11.666], [10.008, 5.193, 16.097], [10.252, 8.996, 16.782], [8.101, 9.187, 14.205], [1.033, 8.966, 12.645], [5.317, 1.902, 14.843], [2.492, 10.466, 15.45], [6.816, 7.909, 14.616], [9.634, 3.951, 19.036], [10.204, 6.521, 14.376], [1.106, 7.318, 13.213], [0.427, 10.438, 15.839]]}, "run_times": ["melt and quench of 2 cells with the learned potential PET-MAD, 64 runs (174 atoms): 2,272 to 5,808 s each on 4 vCPUs (AMD EPYC, Intel Xeon).", "r²SCAN relaxation, 127 runs (174 atoms): 98 to 1,355 s each on 16 vCPUs (AMD EPYC, Intel Xeon).", "HSE06 single point, 4 runs (174 atoms): 565 to 763 s each on 16 vCPUs (AMD EPYC)."]}